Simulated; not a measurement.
{"formula": "AuSn4", "space_group": "Ccce", "property": "electric field gradients and quadrupole couplings", "method": {"name": "r²SCAN", "program": "dft", "known_error": "These runs use's own PAW data, which differ from the ground state's."}, "notes": ["The gradients are for atoms at rest. Vzz is the tensor's principal value of largest size. A coupling is the size of eQVzz/h, for the isotope's tabulated quadrupole moment Q (Stone, IAEA, INDC(NDS)-0833, 2021).", "Spin–orbit coupling is left out, which can move the gradients at and beside Au and Sn. In our tests it moved some heavy elements' by next to nothing, and Bi's in Bi₂Se₃ by over half.", "The remaining notes are on the crystal's structure and ground state.", "r²SCAN puts grey tin, the reference for Sn, about 0.1 eV per atom too far below white tin, the metal (against the real difference in Mehl et al., arXiv:2010.07168). So a metal's formation energy can be about 0.1 eV too high for each Sn atom, as our fit to measured intermetallics also finds, with a wide scatter. That changes its energy above the hull only where elemental Sn is a competing phase."], "caution": "Some of these results are doubtful; see the notes after them.", "structure": {"origin_choice": 2, "cell": {"a": 6.574, "b": 11.859, "c": 6.538}, "sites": [["Au", "4a", 0, 0.25, 0.25], ["Sn", "16i", 0.1649, 0.1194, 0.5851]], "relaxed_in": "r²SCAN", "starting_structure": "a measured one from the Crystallography Open Database"}, "values": {"sites": {"Au": {"Vzz_1e21_V_per_m2": 4.4, "asymmetry": 0.23, "Vzz_axis": "along b", "isotope": "197Au", "quadrupole_coupling_size_MHz": 58.2, "highest_NQR_line_MHz": 29.4}, "Sn": {"Vzz_1e21_V_per_m2": 4.3, "asymmetry": 0.77}}}, "ground_state": {"method": "r²SCAN", "program": "dft", "energy_above_hull_meV_per_atom": 80, "magnetic_order": "none"}, "notes_on_the_results": {"notes": ["By Löwdin's projections in the DFT code, Au's d orbitals hold 9.56 electrons, and dxy + dx²−y² − (dxz + dyz)/2 − dz² is −0.04, with z along the axis of Vzz. These counts move charge from anions to cations, so they compare only between sites with like neighbours, and to about 0.03 electron. A positive imbalance makes Vzz more positive, but uneven p orbitals, which aren't counted, often outweigh it.", "The gradient at Au is less sure than the known error says. Those of linear gold(I) were 11 to 38% too small, and those of square-planar gold(III) up to 1.9 mm/s off, most of all where the measured one is near zero.", "At Sn, a coarser mesh of k-points may change the gradient by up to a quarter, or by 0.04 × 10²¹ V/m² where it is small.", "The remaining notes are on the crystal's structure and ground state.", "The crystal's relaxation began in space group Aea2 with 10 atoms in the primitive cell, and ended within 0.03 Å of the higher symmetry of space group Ccce."]}, "run_times": {"this_property": ["r²SCAN single point with electric field gradients (10 atoms, 1,600 k-points): 4.5 min on 4 vCPUs (Intel Xeon).", "r²SCAN single point with electric field gradients on a coarser k-mesh as a check (10 atoms, 720 k-points): 40 s on 4 vCPUs (Intel Xeon).", "r²SCAN single point (10 atoms, 360 k-points): 25 s on 4 vCPUs (AMD EPYC).", "Together these used 22 vCPU-minutes."]}}